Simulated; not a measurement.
{"formula": "CrCuAl2", "space_group": "P4/mmm", "property": "plasma frequency and Fermi velocity", "method": {"name": "r²SCAN", "program": "The DFT code and BoltzTraP2 26.3.1", "known_error": "In our tests on 28 metals, its plasma frequencies missed the measured ones by 13% in the median and were mostly too high, most of all in the magnets Fe and FeSn, at 1.7 and 2.6 times the measured."}, "notes": ["BoltzTraP2 interpolated the bands from 180 irreducible k-points. The sums over the Fermi surface are at 300 K, without spin–orbit coupling. The plasma frequency is Drude's, unscreened. All electrons are taken to have one mean free path λ, which isn't calculated. Correlations that make electrons heavier are left out.", "These are the figures of the magnetic order that is given, and can change much with that order.", "The remaining notes are on the crystal's structure and ground state.", "r²SCAN puts the magnetic metals Cr, Fe and Co too low in energy beside many of their compounds, so one that has been made can seem unstable, most of all where that element is among its competing phases.", "r²SCAN can give a metal moments that are too large, or that the real one lacks, and can choose the wrong order."], "caution": "The crystal's structure or ground state is in some doubt; see the notes after the results.", "values": {"plasma_frequency_eV": 3.69, "rms_fermi_velocity_1e5_m_per_s": 3.91, "resistivity_times_mean_free_path_1e-16_ohm_m2": 14.9, "lowest_plasma_frequency_eV": 3.6, "highest_plasma_frequency_eV": 3.86, "resistivity_times_mean_free_path_along_best_axis_1e-16_ohm_m2": 14.6, "resistivity_times_mean_free_path_along_worst_axis_1e-16_ohm_m2": 15.6}, "structure": {"cell": {"a": 4.058, "c": 3.295}, "sites": [["Cr", "1a", 0, 0, 0], ["Cu", "1c", 0.5, 0.5, 0], ["Al", "2e", 0, 0.5, 0.5]], "relaxed_in": "r²SCAN", "starting_structure": "a calculated one from the Alexandria database"}, "ground_state": {"method": "r²SCAN", "program": "dft", "energy_above_hull_meV_per_atom": 55, "magnetic_order": "antiferromagnetic"}, "notes_on_the_results": {"notes": ["The plasma frequency is 3.60 eV in the ab plane and 3.86 along c, with a root mean square of 3.69. On their own k-mesh, these sums have 0.46 states per eV and atom at the Fermi level.", "The resistivity times λ is 14.6 × 10⁻¹⁶ Ω m² in the ab plane and 15.6 along c, with a harmonic mean of 14.9.", "The remaining notes are on the crystal's structure and ground state.", "The crystal's relaxation moved far from the starting structure.", "The crystal's relaxation began in space group Cmmm with 4 atoms in the primitive cell, and ended within 0.03 Å of the higher symmetry of space group P4/mmm."]}, "run_times": {"this_property": ["r²SCAN single point with band energies, 3 runs (8 atoms, 810 k-points, spin-polarised): from 4 s (bands at 75 k-points) to 10 s (bands at 320 k-points) on 16 vCPUs, summing to 19 s.", "BoltzTraP2, band interpolation and Boltzmann transport, 2 runs (8 atoms, 10 bands): 8 s (75 irreducible k-points) and 8 s (180 irreducible k-points) on 4 vCPUs (AMD EPYC).", "Together these used 6.1 vCPU-minutes."]}}